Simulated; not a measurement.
{"material": "amorphous Zr₈₃W₁₇ oxide", "nominal_atomic_percent": {"O": 68.45, "W": 5.36, "Zr": 26.18}, "how_its_cells_were_made": "The learned potential PET-MAD-S 1.6 cooled 6 melts of about 99 atoms (starting temperature 3300 to 4000 K) at 73 to 88 K/ps, with its pressure corrected to DFT's, to 45% of their starting temperature, and then to 300 K in a few ps. VASP, in r²SCAN+rVV10 without spin, then relaxed each glass's atoms and volume at 0 K. Springs kept the hot anions from pairing. So fast a quench leaves more disorder than a real glass has, and the composition may really crystallise or unmix.", "cell": "Number 6 of 6. One cell's values scatter about the glass's.", "atoms_in_the_cell": {"O": 67, "W": 5, "Zr": 26}, "structure": {"method": "A learned potential's quench, last relaxed in r²SCAN+rVV10 by our DFT code.", "cubic_cell_side_angstrom": 10.907, "positions_angstrom": {"O": [[1.14, 6.94, 2.13], [7.36, 9.95, 5.54], [7.42, 6.94, 5.27], [7.81, 3.11, 8.88], [9.95, 0.11, 9.85], [4.85, 1.53, 6.35], [2.65, 5.76, 5.94], [8.78, 2.73, 1.3], [5.22, 6.03, 6.26], [4.43, 3.88, 8.29], [2.33, 8.73, 7.52], [6.1, 9.34, 0.67], [8.91, 4.86, 3.3], [4.07, 7.9, 4.46], [9.59, 2.33, 6.52], [2.44, 4.81, 2.8], [0.51, 4.85, 7.71], [0.26, 5.48, 4.58], [7.73, 4.77, 0.5], [9.44, 6.37, 1.08], [4.0, 0.76, 0.28], [3.3, 1.03, 3.12], [2.38, 10.7, 5.72], [1.93, 10.46, 9.74], [6.59, 5.68, 8.5], [9.78, 7.86, 3.43], [5.39, 3.92, 10.87], [3.61, 6.66, 0.51], [7.24, 1.16, 6.99], [10.45, 7.6, 6.3], [0.09, 8.61, 8.63], [5.39, 8.53, 6.61], [6.81, 3.98, 6.19], [2.91, 2.89, 1.25], [3.5, 6.61, 8.46], [6.39, 1.52, 2.94], [3.87, 9.06, 10.45], [6.88, 10.01, 8.73], [10.74, 2.61, 9.32], [1.0, 6.57, 9.95], [7.1, 9.49, 3.03], [5.68, 7.34, 2.54], [9.71, 10.32, 1.86], [6.01, 6.94, 10.69], [0.96, 2.37, 3.43], [8.88, 1.03, 3.74], [8.92, 8.47, 10.85], [8.9, 5.43, 6.76], [9.51, 10.12, 7.18], [4.01, 3.25, 4.13], [2.4, 2.82, 6.48], [0.84, 0.43, 7.76], [2.37, 2.05, 9.06], [8.5, 7.55, 8.48], [5.61, 1.82, 9.45], [3.75, 9.14, 2.09], [10.71, 10.67, 4.99], [4.33, 10.79, 8.26], [1.13, 8.85, 0.45], [7.08, 0.8, 0.29], [0.14, 4.31, 1.22], [2.83, 4.55, 10.13], [1.71, 8.28, 4.98], [4.91, 10.33, 4.68], [1.4, 10.13, 2.75], [9.4, 5.35, 9.39], [1.0, 1.06, 0.58]], "W": [[9.27, 4.5, 1.62], [4.93, 8.01, 1.09], [2.61, 2.95, 2.99], [0.59, 0.98, 9.66], [6.9, 5.71, 6.69]], "Zr": [[9.67, 3.64, 7.93], [7.74, 0.18, 2.16], [8.87, 0.56, 5.79], [4.68, 5.6, 9.78], [1.81, 6.39, 4.04], [1.68, 5.58, 0.67], [2.49, 4.45, 7.49], [3.81, 2.65, 10.31], [9.51, 6.54, 4.82], [8.86, 9.49, 8.98], [2.96, 9.67, 4.07], [10.8, 0.56, 3.17], [6.18, 8.52, 4.46], [2.44, 10.4, 0.88], [10.41, 6.66, 8.18], [5.41, 10.65, 10.09], [8.1, 6.6, 10.34], [4.97, 1.44, 4.2], [10.36, 8.3, 1.54], [2.8, 1.01, 7.27], [7.15, 2.81, 10.76], [0.56, 9.48, 6.57], [3.63, 7.52, 6.5], [6.11, 2.68, 7.64], [2.07, 8.32, 9.51], [5.88, 10.47, 6.88]]}}, "density": {"method": "The volume that VASP's r²SCAN+rVV10 gave after the learned potential's quench.", "known_error": "It was 4% from the measured density (root mean square) in 45 oxide glasses and dense films.", "g_per_cm3": 5.58}, "thermal_conductivity": {"method": "Calculated by the harmonic theory of Allen and Feldman, in r²SCAN+rVV10 without spin, by our plane-wave PAW DFT code. That relaxed the cell's atoms again at its volume, to 0.003 eV/Å, and found its force constants by perturbation theory, at 500 eV and Γ. They were interpolated to 4×4×4 wavevectors, with the long-ranged forces of the Born charges. A mode's diffusivity sums its couplings to the others by the heat flux, and we gave that sum's delta function a Gaussian's standard deviation of 1.1 meV, which is four spacings of the lower half of the modes. The modes have Bose–Einstein statistics, and the structure is frozen at every temperature. Anharmonicity, the long free paths of sound waves, any electrons' heat and a film's interfaces are left out.", "known_error": "It usually reads low, and it failed its check on films. For about 55 bulk oxide glasses at room temperature, it gave a median 0.8 of the measured value, and 0.65 to 1.1 for eight in ten. About a quarter of those were measured as diffusivities, which we multiplied by our own heat capacities. For 19 oxide and nitride films the median was 0.8 too, but that range was 0.5 to 1.6, and it predicted the changes between one laboratory's films no better than assuming none. In–Zn and In–Ga–Zn oxides read 0.45 to 0.75, and no oxide of Hf or Zr could be checked. Other temperatures are nearly unchecked, and the cold values can be much lower still, as Si₃N₄'s was at 100 K.", "cautions": ["Some of these results are doubtful; see the notes after them."], "at_300_k_w_per_m_k": 0.846, "along_x_y_and_z_at_300_k_w_per_m_k": [0.852, 0.846, 0.841], "by_temperature_w_per_m_k": {"100 K": 0.414, "150 K": 0.579, "200 K": 0.698, "250 K": 0.784, "300 K": 0.846, "400 K": 0.924, "500 K": 0.968, "600 K": 0.994}, "notes_on_the_results": {"cautions": ["In this cell, some interpolated modes away from Γ are imaginary, and are left out."]}}, "dielectric_response": {"method": "Perturbation theory in r²SCAN+rVV10 by our DFT code, on a shifted 2×2×2 mesh, with the ions' part from the harmonic modes at Γ. One soft mode can dominate that part in a cell.", "known_error": "These weren't themselves checked against measurements. In 356 oxide cells both constants were a median 2% above those of a method in VASP, whose static constant erred by about 25% against measured oxides. That one was 1.6 to 1.8 times too high for five of nine films with much La or Zr, and only 0.4 to 0.6 of the four highest measured constants, those of Nb₂O₅, SrTa₂O₆, LaLuO₃ and a bismuth borate.", "electronic_dielectric_constant": 4.46, "static_dielectric_constant": 23.7, "mean_born_charges_e": {"O": -2.48, "W": 6.04, "Zr": 5.22}}, "run_times": ["r²SCAN+rVV10 relaxation, perturbation theory with a field and Allen–Feldman sums in our DFT code (98 atoms): 503 s on 16 vCPUs (AMD EPYC)."]}